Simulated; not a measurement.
{"formula": "C2H4N3O4PZn", "space_group": "Pca2_1", "property": "relaxed structure and formation energy", "method": {"name": "r²SCAN+rVV10", "program": "dft", "known_error": "On molecular and organic crystals with hydrogen in our tests, none with a Hubbard U, it put 14 formation energies 0.1 eV per atom below their measured enthalpies, and made volumes 5% too small, on average. Its competing phases and elements may have used any of our builds. Put on one zero, their energies agreed within 0.13 meV per atom in nine of ten, but about one magnetic run in fifty ended in another state."}, "notes": ["The hull is built from a list of measured and predicted phases of these elements, in the same method. Most of those were relaxed by a learned potential and then loosely by DFT, which in a few left the potential's cell as it was.", "The formation energy leaves out zero-point energy, which matters with so much hydrogen, and in our tests those of compounds rich in N–H bonds lay 0.06 to 0.19 eV per atom below their measured enthalpies.", "An organic compound can lie far above the hull and still keep, since its bonds change only over high barriers.", "The groups are judged by their atoms' distances, and leave out bonds to metals.", "A label such as C1 counts that element's sites, in the structure's order.", "Our list of phases has no other structure of this formula, so none was compared.", "The gap in r²SCAN+rVV10 is typically 20 to 30% too narrow, by our tests."], "structure": {"cell": {"a": 8.467, "b": 8.387, "c": 8.796}, "sites": [["Zn", "4a", 0.1727, 0.1746, 0], ["C", "4a", 0.0707, 0.471, 0.1713], ["C", "4a", 0.1818, 0.6489, 0.0307], ["P", "4a", 0.0441, 0.0384, 0.2986], ["O", "4a", 0.0127, 0.1278, 0.8469], ["O", "4a", 0.1005, 0.8591, 0.7427], ["O", "4a", 0.1182, 0.1335, 0.426], ["O", "4a", 0.1567, 0.0164, 0.1621], ["N", "4a", 0.0898, 0.6288, 0.1555], ["N", "4a", 0.1473, 0.3982, 0.0609], ["N", "4a", 0.2187, 0.5114, 0.9703], ["H", "4a", 0.0032, 0.4138, 0.2597], ["H", "4a", 0.0465, 0.7176, 0.2256], ["H", "4a", 0.1913, 0.9246, 0.7022], ["H", "4a", 0.2173, 0.7633, 0.9873]], "relaxed_in": "r²SCAN+rVV10", "before_relaxation": {"source": "a measured one from the Crystallography Open Database", "space_group": "Pca2_1", "cell": {"a": 8.547, "b": 8.434, "c": 8.967}, "sites": [["Zn", "4a", 0.1677, 0.1677, 0], ["C", "4a", 0.0786, 0.4642, 0.1761], ["C", "4a", 0.1733, 0.6419, 0.0341], ["P", "4a", 0.0501, 0.0349, 0.2994], ["O", "4a", 0.0056, 0.128, 0.8504], ["O", "4a", 0.0942, 0.8627, 0.749], ["O", "4a", 0.1274, 0.1306, 0.4201], ["O", "4a", 0.1562, 0.0128, 0.1629], ["N", "4a", 0.0929, 0.6206, 0.1612], ["N", "4a", 0.1451, 0.3924, 0.0637], ["N", "4a", 0.2072, 0.5075, 0.9711], ["H", "4a", 0.0285, 0.4136, 0.255], ["H", "4a", 0.058, 0.6926, 0.2205], ["H", "4a", 0.1612, 0.9208, 0.713], ["H", "4a", 0.2012, 0.7405, 0.996]]}}, "values": {"formation_energy_eV_per_atom": -0.944, "energy_above_hull_meV_per_atom": 133, "cohesive_energy_eV_per_atom": 4.66, "band_gap_eV": 5.69, "gap_is_direct": false, "least_direct_gap_eV": 5.73, "density_g_per_cm3": 2.45, "volume_Å3_per_atom": 10.41, "magnetic_order": "none", "covalent_groups_of_non_metals_per_formula_unit": {"C2H3N3": 1, "HPO4": 1}, "dimensions_of_bonding": 2, "is_polar": true, "nearest_neighbours_Å": {"O–H": 1.01, "N–H": 1.03, "C–H": 1.08, "C–N": 1.31, "P–O": 1.51, "Zn–O": 1.92}, "neighbours": {"Zn": "3 O (1 at 1.92 and 2 at 1.95 Å) and 1 N at 1.96 Å [ZnO₃N tetrahedron, angles 101 to 116°]", "C1 and C2": "1 H at 1.08 Å and 2 N at 1.31 to 1.36 Å (N–C–N 109 to 111°)", "P": "4 O at 1.51 to 1.58 Å", "O1 and O3": "1 P at 1.51 to 1.53 Å and 1 Zn at 1.92 to 1.95 Å (P–O–Zn 126 to 137°)", "O2": "1 H at 1.01 Å and 1 P at 1.58 Å", "O4": "1 H at 1.54 Å (bonded to another atom), 1 P at 1.54 Å and 1 Zn at 1.95 Å (P–O–Zn 122°)", "N1": "1 H at 1.03 Å and 2 C at 1.34 and 1.36 Å (C–N–C 106°)", "N2": "1 C at 1.32 Å, 1 N at 1.38 Å (C–N–N 109°) and 1 Zn at 1.96 Å", "N3": "1 C at 1.31 Å and 1 N at 1.38 Å (C–N–N 106°)", "H1 and H4": "1 C at 1.08 Å", "H2": "1 N at 1.03 Å, facing 1 O at 1.75 Å (N–H···O 176°)", "H3": "1 O at 1.01 Å, facing 1 O at 1.54 Å (O–H···O 171°)"}, "lowest_mixture_of_other_formulas": [{"formula": "NH4ZnPO4", "space_group": "P6_3", "share_of_atoms": 0.733, "formation_energy_eV_per_atom": -1.46}, {"formula": "N2", "space_group": "P4_2/mnm", "share_of_atoms": 0.133, "formation_energy_eV_per_atom": -0.047, "structure_is_from": "the Materials Project"}, {"formula": "C", "share_of_atoms": 0.133}], "energy_above_that_mixture_meV_per_atom": 133}, "measured": ["Measured at an unlisted temperature: a = 8.547 Å, b = 8.434 Å and c = 8.967 Å (Aitenneite et al., Acta Crystallographica E, 2012; COD 2236624). The relaxed volume is 3.4% smaller. In the measured cell, the relaxed fractional coordinates put every atom but H within 0.11 Å of its measured place, and every H within 0.28 Å. A measured place of H is often rough, above all where it was found with X-rays, which hardly see H and put it too near the atom that it is bonded to.", "Measured: volume 10.77 Å³/atom (296 K, diffraction)."], "notes_on_the_results": {"notes": ["DFT reaches this structure both by itself and after a learned potential has taken the relaxation's first steps. No distortion of lower symmetry was looked for, except any that an order of spins or orbitals brings, so the crystal may be unstable against one.", "Through its 3 O and 1 N, Zn shares corners with 3 P. Through its 4 O, P shares corners with 3 Zn. That count leaves out C.", "The strongest bonds, judged by their lengths, form layers, and the shortest contact between those is O–H at 1.75 Å. Between atoms other than H it is O–N at 2.78 Å.", "The formation energy is relative to hcp Zn, graphite, black P (measured enthalpies usually start from red P or else from white P, which lies higher), O₂ molecules, N₂ molecules and H₂ molecules.", "The relaxed crystal is itself among the listed phases, and the Materials Project or the COD lists a sample in its space group.", "No moments survive from a start with parallel spins.", "The band gap is indirect, from a point near k = (0, 0, 0.33) to Γ. At their nearest, the two edges' k-points lie 0.24 Å⁻¹ apart. The least direct gap lies at Γ. Here k is in the reciprocal axes of the conventional cell."]}, "run_times": {"relaxation_and_ground_state": ["The learned potential PET-MAD, first guess at the structure, which DFT may not use (60 atoms): 36 s on 4 vCPUs (AMD EPYC).", "r²SCAN+rVV10 single point, 2 runs (60 atoms, 3×3×3 k-mesh, spin-polarised): 29 to 30 s each on 16 vCPUs (AMD EPYC).", "r²SCAN+rVV10 relaxation, 4 runs (60 atoms): from 25 s (3×3×3 k-mesh, 5 steps) to 51 s (3×3×3 k-mesh, 12 steps) on 16 vCPUs (AMD EPYC), summing to 2.6 min.", "r²SCAN+rVV10 single point with band energies, 2 runs (60 atoms, 3×3×3 k-mesh): 23 s (bands at 15 k-points) and 48 s (bands at 43 k-points) on 16 vCPUs (AMD EPYC).", "Together these used 78 vCPU-minutes."]}}